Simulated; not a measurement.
{"formula": "Ca3Y4S8", "space_group": "C2/m", "property": "plasma frequency and Fermi velocity", "method": {"name": "r²SCAN", "program": "The DFT code and BoltzTraP2 26.3.1", "known_error": "In our tests on 28 metals, its plasma frequencies missed the measured ones by 13% in the median and were mostly too high, most of all in the magnets Fe and FeSn, at 1.7 and 2.6 times the measured."}, "notes": ["BoltzTraP2 interpolated the bands from 476 irreducible k-points. The sums over the Fermi surface are at 300 K, without spin–orbit coupling. The plasma frequency is Drude's, unscreened. All electrons are taken to have one mean free path λ, which isn't calculated. Correlations that make electrons heavier are left out."], "structure": {"cell": {"a": 11.141, "b": 11.172, "c": 7.875, "beta": 134.67}, "sites": [["Ca", "2a", 0, 0, 0], ["Ca", "4e", 0.25, 0.25, 0], ["Y", "2b", 0, 0.5, 0], ["Y", "2d", 0, 0.5, 0.5], ["Y", "4f", 0.25, 0.25, 0.5], ["S", "4g", 0, 0.2517, 0], ["S", "4h", 0, 0.2542, 0.5], ["S", "4i", 0.2548, 0, 0.5046], ["S", "4i", 0.2606, 0, 0.0136]], "relaxed_in": "r²SCAN", "starting_structure": "a calculated one from the Alexandria database"}, "values": {"plasma_frequency_eV": 3.54, "rms_fermi_velocity_1e5_m_per_s": 7.11, "resistivity_times_mean_free_path_1e-16_ohm_m2": 28.1, "lowest_plasma_frequency_eV": 3.2, "highest_plasma_frequency_eV": 3.77, "resistivity_times_mean_free_path_along_best_axis_1e-16_ohm_m2": 25.5, "resistivity_times_mean_free_path_along_worst_axis_1e-16_ohm_m2": 32.2}, "ground_state": {"method": "r²SCAN", "program": "dft", "energy_above_hull_meV_per_atom": 21, "magnetic_order": "none"}, "notes_on_the_results": {"notes": ["The plasma frequency is 3.77 eV at 2° from the normal to the ab plane, 3.61 along b and 3.20 at 2° from a, with a root mean square of 3.54. On their own k-mesh, these sums have 0.22 states per eV and atom at the Fermi level.", "The resistivity times λ is 25.5 × 10⁻¹⁶ Ω m² normal to the ab plane, 27.6 along b and 32.2 along a, with a harmonic mean of 28.1."]}, "run_times": {"this_property": ["r²SCAN single point with band energies, 5 runs (15 atoms, 5×5×5 k-mesh): from 13 s (bands at 68 k-points) to 44 s (bands at 476 k-points) on 16 vCPUs (AMD EPYC), summing to 2.0 min.", "BoltzTraP2, band interpolation and Boltzmann transport, 3 runs (15 atoms, 3 bands): from 4 s (68 irreducible k-points) to 5 s (476 irreducible k-points) on 4 vCPUs (AMD EPYC), summing to 13 s.", "Together these used 33 vCPU-minutes."]}}